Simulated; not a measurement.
{"formula": "Cs4Ge3Br10", "space_group": "I4/mmm", "property": "effective masses", "method": {"name": "r²SCAN+rVV10 without spin–orbit coupling or phonons, as the bare bands' conductivity masses, averaged over each edge's carriers at 300 K", "program": "The DFT code and BoltzTraP2 26.3.1", "known_error": "In our tests against HSE06 with spin–orbit coupling, r²SCAN's mean masses were 8% off for the electrons of 12 semiconductors and 13% off for the holes of nine, which were mostly too light."}, "notes": ["A carrier's mass is the harmonic mean over directions.", "The distance to the next band is the least at one k-point, among the states within 0.1 eV of the edge.", "Values are capped at 50 mₑ. A heavier mass is only rough, and the interpolation's noise can make it far too light.", "Coordinates of k are in the reciprocal axes of the conventional cell."], "caution": "The crystal's structure or ground state is in some doubt; see the notes after the results.", "structure": {"cell": {"a": 5.488, "c": 39.646}, "sites": [["Cs", "4e", 0, 0, 0.2999], ["Cs", "4e", 0, 0, 0.4322], ["Ge", "2a", 0, 0, 0], ["Ge", "4e", 0, 0, 0.1405], ["Br", "4c", 0, 0.5, 0], ["Br", "4e", 0, 0, 0.0694], ["Br", "4e", 0, 0, 0.2096], ["Br", "8g", 0, 0.5, 0.138]], "relaxed_in": "r²SCAN+rVV10", "starting_structure": "a calculated one from the Alexandria database"}, "values": {"electron_mass_mₑ": 0.23, "electron_masses_by_direction_mₑ": {"in the ab plane": 0.16, "along c": 17}, "electron_density_of_states_mass_mₑ": 0.75, "effective_density_of_conduction_states_at_300_K_per_cm3": 1.6e+19, "conduction_bottom_at": "zone-boundary point k = (0.5, 0.5, 0)", "distance_to_the_next_conduction_band_eV": 0.0, "hole_mass_mₑ": 0.14, "hole_masses_by_direction_mₑ": {"in the ab plane": 0.092, "along c": "over 50"}, "hole_density_of_states_mass_mₑ": 0.33, "effective_density_of_valence_states_at_300_K_per_cm3": 4.7e+18, "valence_top_at": "zone-boundary point k = (0.5, 0.5, 0)", "distance_to_the_next_valence_band_eV": 0.45}, "ground_state": {"method": "r²SCAN+rVV10", "program": "dft", "energy_above_hull_meV_per_atom": 8, "magnetic_order": "none"}, "notes_on_the_results": {"notes": ["Holes, whose edge lies at the zone-boundary point k = (0.5, 0.5, 0): 0.092 mₑ in the ab plane and 32000 along c, with a harmonic mean of 0.14. Their density-of-states mass, with all bands and valleys, is 0.33 mₑ. At the edge's own wavevector, the next band lies 0.47 eV lower. Among the states within 0.1 eV of the edge, that vertical distance falls to about 0.45 eV.", "The remaining notes are on the crystal's structure and ground state.", "At its size, the gap in r²SCAN+rVV10 is typically 20 to 40% too narrow, by our tests, and can be under half the real one."]}, "run_times": {"this_property": ["r²SCAN+rVV10 single point with band energies, 6 runs (17 atoms, 25 k-points): from 4 s (bands at 21 k-points) to 47 s (bands at 320 k-points) on 16 vCPUs, summing to 2.4 min.", "r²SCAN+rVV10 single point with band energies (17 atoms, 25 k-points, bands at 1 k-point): 14 s on 4 vCPUs (Intel Xeon).", "BoltzTraP2, band interpolation and Boltzmann transport (17 atoms, 8 bands, 430 irreducible k-points): 7 s on 4 vCPUs (Intel Xeon).", "Together these used 39 vCPU-minutes."]}}